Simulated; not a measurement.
{"formula": "CsTlAgI3", "space_group": "P2_1/m", "property": "relaxed structure and formation energy", "method": {"name": "r²SCAN+rVV10", "program": "our DFT code"}, "notes": ["A learned potential took the relaxation's first steps, and DFT finished it. No distortion of lower symmetry was looked for, except any that an order of spins or orbitals brings, so the crystal may be unstable against one.", "The values with spin–orbit coupling rest on a further run, with no atom moved. All the others leave it out. In our tests on six compounds, our DFT code and VASP differed by 0.01 eV per atom on average in the coupling's effect on the formation energy.", "The hull is built from a list of measured and predicted phases of these elements, in the same method. Most of those were relaxed by a learned potential and then loosely by DFT, which in a few left the potential's cell as it was.", "In our tests the cohesive energies of 22 transition metals missed by 0.4 eV per atom on average, and a compound carries its elements' errors in proportion.", "Without spin–orbit coupling, which lowers free atoms of Tl, Pb, Bi and Po, the cohesive energy is too high.", "A label such as I1 counts that element's sites, in the structure's order.", "The formation energy is relative to bcc Cs, hcp Tl, fcc Ag and solid I₂.", "Our list of phases has no other structure of this formula, so none was compared.", "r²SCAN+rVV10 puts Cu's and Ag's filled d levels too high, so such a compound's gap is typically 1 to 2 eV too narrow, and can close.", "With spin–orbit coupling a gap in r²SCAN+rVV10 is usually too narrow, so it needn't be nearer the real one than the gap without."], "caution": "Some of these results are doubtful; see the notes after them.", "structure": {"cell": {"a": 10.588, "b": 4.747, "c": 10.659, "beta": 106.8}, "sites": [["Cs", "2e", 0.2004, 0.25, 0.2427], ["Tl", "2e", 0.6557, 0.25, 0.1228], ["Ag", "2e", 0.0745, 0.25, 0.5927], ["I", "2e", 0.0964, 0.25, 0.8642], ["I", "2e", 0.534, 0.25, 0.7871], ["I", "2e", 0.7942, 0.25, 0.4662]], "relaxed_in": "r²SCAN+rVV10", "before_relaxation": {"source": "a calculated one from the Alexandria database", "space_group": "P2_1/m", "cell": {"a": 10.95, "b": 4.894, "c": 11.103, "beta": 102.58}, "sites": [["Cs", "2e", 0.18, 0.25, 0.2213], ["Tl", "2e", 0.6505, 0.25, 0.145], ["Ag", "2e", 0.0786, 0.25, 0.5941], ["I", "2e", 0.1052, 0.25, 0.8538], ["I", "2e", 0.5679, 0.25, 0.8304], ["I", "2e", 0.81, 0.25, 0.4832]]}}, "values": {"formation_energy_eV_per_atom": -0.907, "energy_above_hull_meV_per_atom": 36, "cohesive_energy_eV_per_atom": 2.68, "band_gap_eV": 2.78, "gap_is_direct": false, "least_direct_gap_eV": 2.86, "density_g_per_cm3": 5.35, "volume_Å3_per_atom": 42.74, "magnetic_order": "none", "formation_energy_with_spin_orbit_eV_per_atom": -0.871, "band_gap_with_spin_orbit_eV": 2.66, "least_direct_gap_with_spin_orbit_eV": 2.75, "dimensions_of_bonding": 3, "is_polar": false, "nearest_neighbours_Å": {"Ag–I": 2.84, "Tl–I": 3.42, "Cs–I": 3.76}, "neighbours": {"Cs": "7 I at 3.76 to 3.89 Å", "Tl": "6 I at 3.42 to 3.53 Å [TlI₆ octahedron, angles 79 to 103°]", "Ag": "4 I (1 at 2.84, 1 at 2.88 and 2 at 2.91 Å) and 2 Ag at 3.20 Å [AgI₄ tetrahedron, angles 104 to 113°]", "I1": "1 Ag at 2.84 Å, 2 Tl at 3.51 Å and 3 Cs (2 at 3.84 and 1 at 3.86 Å)", "I2": "3 Tl (2 at 3.42 and 1 at 3.44 Å) and 2 Cs at 3.76 Å", "I3": "3 Ag (1 at 2.88 and 2 at 2.91 Å), 1 Tl at 3.53 Å and 2 Cs at 3.89 Å"}, "lowest_mixture_of_other_formulas": [{"formula": "Cs2AgI3", "space_group": "Pnma", "share_of_atoms": 0.5, "formation_energy_eV_per_atom": -1.296, "structure_is_from": "the Materials Project"}, {"formula": "Tl2AgI3", "space_group": "R-3", "share_of_atoms": 0.5, "formation_energy_eV_per_atom": -0.59, "structure_is_from": "the Materials Project"}], "energy_above_that_mixture_meV_per_atom": 36}, "notes_on_the_results": {"notes": ["The crystal's relaxation moved far from the starting structure.", "Through its 6 I, Tl shares edges with 4 Tl and 2 Ag, and a corner with 1 Ag. Through its 4 I, Ag shares edges with 2 Tl and 2 Ag, and corners with 1 Tl and 2 Ag (Ag–I–Ag 109°). That count leaves out Cs.", "No moments survive from a start with parallel spins.", "The band gap is indirect, from the zone-boundary point k = (0.5, 0, 0) to Γ. The least direct gap lies at the zone-boundary point k = (0.5, 0, 0). Here k is in the reciprocal axes of the conventional cell."], "on_the_method": {"known_error": "On compounds with a large volume per atom in our tests, it missed measured formation enthalpies by 0.06 eV per atom and volumes by 1.7% on average. Its competing phases and elements may have used any of our builds. Put on one zero, their energies agreed within 0.13 meV per atom in nine of ten, but about one magnetic run in fifty ended in another state."}}, "run_times": {"relaxation_and_ground_state": ["The learned potential PET-MAD, first guess at the structure, which DFT may not use (12 atoms): 13 s on 4 vCPUs (AMD EPYC).", "Our DFT code, r²SCAN+rVV10 single point, 2 runs (12 atoms): 12 s (12 k-points) and 37 s (18 k-points, spin-polarised) on 4 vCPUs (Intel Xeon).", "Our DFT code, r²SCAN+rVV10 relaxation, 3 runs (12 atoms): from 9 s (24 k-points, 2 steps) to 15 s (72 k-points, 2 steps) on 16 vCPUs, summing to 37 s.", "Our DFT code, r²SCAN+rVV10 single point with band energies, 2 runs (12 atoms, 24 k-points): 19 s (bands at 44 k-points) and 26 s (bands at 61 k-points) on 16 vCPUs (Intel Xeon).", "Our DFT code, r²SCAN+rVV10 single point with band energies (12 atoms, 24 k-points, bands at 15 k-points): 22 s on 4 vCPUs (Intel Xeon).", "Our DFT code, r²SCAN+rVV10+SOC single point with band energies, 2 runs (12 atoms, 12 k-points): 24 s (bands at 14 k-points) and 28 s (with a search for the band edges over many further k-points) on 16 vCPUs (Intel Xeon).", "Together these used 41 vCPU-minutes."]}}